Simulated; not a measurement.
{"material": "Fd-3m Pd₁₃Te₃(100) on Pm-3m ScPd₃(100)", "family": "joints between two conductors", "design": {"substrate": "ScPd3", "film": "Pd13Te3", "fit": 1}, "method": "One abrupt interface between two stoichiometric slabs in vacuum, at 0 K, with the film strained to the substrate. Indices are on the axes of each space group's standard setting. Each crystal was relaxed beforehand in r²SCAN+rVV10 in VASP. The learned potential PET-MAD ranked its faces and endings, and with D3 chose the arrangement, and but for magnetic metals and some other magnets set the film's thinning and inner displacements and each slab's far face, which DFT holds as they are. r²SCAN+rVV10 in our DFT code (PAW, 480 eV, dipole correction) relaxed up to 6 Å on each side of the interface, and the same atoms of each slab alone, for up to three pairs of endings. The values are those of the pair with the highest work of separation less the cost of its two cuts, which is the potential's less what the bare slabs gain in DFT.", "check_against_measurements": {"summary": "The works were compared with published values for 30 pairs. The 6 pairs of solid elements, whose values rest on estimated surface energies, were 0.27 J/m² off (root mean square), but the 24 of a metal on a carbide, nitride or boride, mostly measured as liquid drops and then raised by 28% (the median by which the solid metals' calculated surface energies exceed their liquids' measured surface tensions), were 1.3 J/m² too high on average, and their differences hardly beat predicting none (1.15 against 1.26 J/m²). The work functions of 41 faces, nearly all of elements, were 0.31 eV off, and 0.11 eV too low on average. Works between other compounds, and the distance, are unchecked. About a fifth of the library was added after this comparison: most of its magnets, ordered alloys and semimetals, every crystal of over 24 atoms, and those with Pr, Nd or a noble gas.", "properties": {"work of separation": {"bar": "missed, with an error in a change of 1.18 J/m², against a bar of 0.45 and 1.44 for predicting no change", "least_change_taken_as_resolved": "1.45 J/m²"}, "contact potential": {"bar": "missed, with an error in a change of 0.41 eV, against a bar of 0.30 and 0.82 for predicting no change", "least_change_taken_as_resolved": "0.45 eV"}}}, "warnings": ["Only those faces of Pd₁₃Te₃ that have small cells were tried, so it may have one of lower energy.", "Nothing tests how far the two crystals would react in time, or whether this interface could be grown. Other faces, endings or oxygen contents can give very different values."], "caution": "Some of these results are doubtful; see the notes after them.", "substrate": {"formula": "ScPd3", "space_group": "Pm-3m", "lattice_lengths_A": [3.966, 3.966, 3.966], "face": "(100)", "cells_in_the_ending": 1, "outer_planes_before_relaxing": "ScPd, Pd₂ at 2.0 Å", "on_the_relaxed_bare_face": "each element's outermost atom lies at a depth of 0.0 Å for Pd and 0.1 Å for Sc", "bare_work_function_eV": 4.14}, "film": {"formula": "Pd13Te3", "space_group": "Fd-3m", "lattice_lengths_A": [12.745, 12.745, 12.745], "face": "(100)", "cells_in_the_ending": 1, "outer_planes_before_relaxing": "Pd₃Te, Pd₆Te at 1.6 Å, Pd at 1.8 Å (the cut goes through a plane of Pd₆Te₂, and leaves it partly filled, with Pd₃Te)", "on_the_relaxed_bare_face": "each element's outermost atom lies at a depth of 0.0 Å for Pd and 0.7 Å for Te", "note": "The lattice lengths are the unstrained crystal's, and the bare levels the strained film's.", "bare_work_function_eV": 4.77}, "fit": "1 cell of Pd₁₃Te₃(100) on 5 of ScPd₃(100), with [01-1] along [012], in 78.6 Å² and 124 atoms; the film is strained by −1.6% and −1.6% in the plane and +3.1% along its normal", "values": {"work_of_separation_J_per_m2": 3.42, "shortest_distance_across_A": 2.69, "contact_potential_eV": 0.62}, "standard_errors": {"work_of_separation_J_per_m2": 0.03, "shortest_distance_across_A": 0.01}, "definitions": {"work_of_separation_J_per_m2": "The energy to part the interface into two relaxed slabs, with the film still strained.", "shortest_distance_across_A": "The shortest distance between an atom of the substrate and one of the film.", "contact_potential_eV": "The film's work function less the substrate's, on the bare faces that join.", "standard_errors": "Rough allowances for tied endings, a field in a slab, charge in r²SCAN's bands or a semimetal's gap on the k-mesh. They aren't statistical, and leave out the method's own error."}, "search": ["the learned potential PET-MAD, with D3's dispersion, relaxed 64 placings of 6 pairs of endings, and has a work of separation of 3.74 J/m² for this one", "ScPd₃ ends, before relaxing and in one cell of its face, in ScPd, Pd₂ at 2.0 Å", "Pd₁₃Te₃ ends, before relaxing and in one cell of its face, in Pd₃Te, Pd₆Te at 1.6 Å, Pd at 1.8 Å (the cut goes through a plane of Pd₆Te₂, and leaves it partly filled, with Pd₃Te)"], "other_endings": ["in the same DFT with Pd₁₃Te₃ ending in Pd₃Te, Pd₆Te at 1.7 Å, Pd at 1.9 Å (the cut goes through a plane of Pd₆Te₂, and leaves it partly filled, with Pd₃Te), which ranks 0.06 J/m² behind: contact potential +0.62 eV and work of separation 3.36 J/m², with a bare work function of 4.76 eV for Pd₁₃Te₃ and Pd–Pd nearest across (its joined cell's furthest atom, of Pd, moved 1.83 Å; less sure, for a rearranged joined cell, a rearranged bare slab and a slab that may have changed form)", "in the same DFT with Pd₁₃Te₃ ending in Pd₆Te, Pd at 0.3 Å, Pd₆Te₂ at 1.8 Å, which ranks 0.23 J/m² behind: contact potential +0.59 eV and work of separation 3.21 J/m², with a bare work function of 4.74 eV for Pd₁₃Te₃ and Pd–Sc nearest across (its joined cell's furthest atom, of Pd, moved 1.03 Å)", "another pair of endings ties with the first, in this ranking or in the potential's alone, so its values could have come first"], "bonding": "shortest distance across 2.69 Å (Pd–Sc, the film's atom first); contacts within 1.17 times their covalent radii and 0.7 Å of both atoms' shortest: Pd–Sc 22.9 per nm² at 2.69–2.94 Å, Pd–Pd 22.9 per nm² at 2.69–2.93 Å, Te–Pd 2.5 per nm² at 2.81–2.93 Å, Te–Sc 2.5 per nm² at 3.02–3.10 Å", "structure": {"cell_A": [[3.966, 7.931, 0.0], [-7.931, 3.966, 0.0], [0.0, 0.0, 38.4]], "symbols": "Pd Pd Sc Pd Pd Pd Sc Pd Pd Pd Sc Pd Pd Pd Sc Pd Pd Pd Sc Pd Pd Pd Sc Pd Pd Pd Sc Pd Pd Pd Sc Pd Pd Pd Sc Pd Pd Pd Sc Pd Pd Pd Sc Pd Pd Pd Sc Pd Pd Pd Sc Pd Pd Pd Sc Pd Pd Pd Sc Pd Pd Te Pd Pd Pd Pd Pd Pd Pd Pd Te Pd Pd Pd Pd Pd Te Te Pd Pd Pd Pd Pd Pd Pd Pd Te Pd Pd Pd Pd Pd Te Te Pd Pd Pd Pd Pd Pd Pd Pd Te Pd Pd Pd Pd Pd Te Te Pd Pd Pd Pd Pd Pd Pd Pd Te Pd Pd Pd Pd Te", "substrate_atoms": 60, "positions_from_the_learned_potential_A": [[-3.97, 5.95, 7.22], [-1.99, 3.97, 7.22], [-3.97, 3.97, 9.08], [-1.98, 5.95, 9.15], [-3.97, 5.95, 11.11], [-1.98, 3.97, 11.11], [-3.97, 3.96, 13.05], [-1.98, 5.95, 13.06], [-3.97, 5.95, 15.02], [-2.0, 3.97, 15.0], [-3.96, 4.03, 17.02], [-2.02, 5.93, 17.02], [-3.97, 9.91, 7.22], [-1.99, 7.93, 7.22], [-3.97, 7.93, 9.08], [-1.98, 9.92, 9.15], [-3.97, 9.91, 11.11], [-1.98, 7.93, 11.11], [-3.97, 7.93, 13.04], [-1.98, 9.92, 13.07], [-3.96, 9.91, 15.01], [-1.97, 7.92, 15.01], [-3.83, 7.9, 16.97], [-2.01, 9.9, 16.97], [-0.0, 1.98, 7.22], [-5.95, 3.97, 7.22], [0.0, 0.0, 9.08], [-5.95, 5.95, 9.15], [-0.0, 1.98, 11.11], [-5.95, 3.97, 11.11], [-3.96, 11.89, 13.06], [-5.95, 5.94, 13.06], [-0.0, 1.98, 15.01], [-5.95, 3.98, 15.05], [-0.03, 0.02, 17.01], [-5.97, 6.01, 16.99], [-0.0, 5.95, 7.22], [1.98, 3.97, 7.22], [0.0, 3.97, 9.08], [1.98, 5.95, 9.15], [-0.0, 5.95, 11.11], [1.98, 3.97, 11.11], [0.0, 3.97, 13.05], [1.98, 5.96, 13.07], [-0.0, 5.94, 15.05], [-5.94, 7.93, 15.0], [-0.1, 3.92, 16.94], [2.03, 5.88, 16.95], [-0.0, 9.91, 7.22], [1.98, 7.93, 7.22], [0.0, 7.93, 9.08], [-1.98, 1.98, 9.15], [-3.97, 1.98, 11.11], [1.98, 7.93, 11.11], [0.01, 7.93, 13.06], [-1.98, 1.98, 13.07], [-3.96, 2.0, 15.04], [1.98, 7.93, 15.05], [-0.01, 7.95, 16.99], [-1.96, 2.03, 17.0], [3.03, 7.52, 31.12], [-2.25, 5.2, 31.18], [0.42, 6.35, 31.15], [-1.59, 2.38, 31.13], [-0.3, 4.23, 29.76], [-4.51, 6.34, 29.67], [-3.77, 3.5, 29.76], [2.41, 5.2, 29.67], [-1.78, 7.43, 29.78], [0.55, 1.49, 29.67], [0.88, 8.58, 30.05], [-2.9, 10.49, 29.45], [-0.62, 9.34, 28.16], [2.73, 7.67, 28.43], [-1.64, 2.46, 28.09], [0.32, 6.36, 28.09], [-3.61, 8.34, 28.15], [-5.58, 4.42, 28.15], [1.34, 3.41, 27.87], [-2.39, 5.28, 28.08], [-4.5, 6.33, 26.59], [-2.61, 10.35, 26.42], [0.35, 1.2, 26.53], [-1.7, 7.5, 26.46], [2.52, 5.52, 26.53], [-3.76, 3.39, 26.47], [-0.61, 4.38, 26.51], [1.29, 8.39, 26.31], [0.27, 6.21, 24.98], [-1.55, 2.58, 24.98], [-2.62, 5.39, 24.85], [1.34, 3.41, 24.85], [3.33, 7.37, 24.85], [-0.64, 9.35, 24.85], [-5.52, 4.57, 24.72], [-3.69, 8.19, 24.72], [-2.69, 10.39, 23.26], [1.4, 8.28, 23.44], [2.33, 5.53, 23.34], [-3.58, 3.1, 23.06], [0.2, 1.41, 23.28], [-1.55, 7.55, 23.21], [-4.55, 6.37, 23.21], [-0.69, 4.33, 23.09], [1.41, 3.3, 21.66], [-2.91, 5.29, 21.47], [-3.78, 8.23, 21.47], [-5.56, 4.64, 21.52], [-1.5, 2.36, 21.35], [-0.55, 6.21, 21.28], [0.33, 8.64, 21.09], [3.73, 7.85, 21.08], [1.97, 7.94, 18.87], [0.04, 5.87, 18.78], [-1.9, 7.84, 19.12], [0.01, 2.04, 19.11], [-2.03, 4.0, 19.11], [1.92, 5.95, 20.8], [-1.96, 10.05, 20.75], [-4.0, 5.95, 19.08], [-6.0, 4.01, 18.88], [-3.96, 9.84, 18.96], [-3.96, 2.06, 18.82], [-5.9, 7.82, 19.13]], "relaxed_positions_A": [[-3.97, 5.95, 7.22], [-1.99, 3.97, 7.22], [-3.97, 3.97, 9.08], [-1.98, 5.95, 9.15], [-3.97, 5.95, 11.11], [-1.98, 3.97, 11.11], [-3.98, 3.96, 13.05], [-1.98, 5.95, 13.06], [-3.98, 5.94, 15.03], [-2.01, 3.96, 15.02], [-3.99, 4.01, 17.02], [-2.02, 5.92, 17.04], [-3.97, 9.91, 7.22], [-1.99, 7.93, 7.22], [-3.97, 7.93, 9.08], [-1.98, 9.92, 9.15], [-3.97, 9.91, 11.11], [-1.98, 7.93, 11.11], [-3.96, 7.93, 13.05], [-1.98, 9.92, 13.07], [-3.95, 9.91, 15.03], [-1.96, 7.92, 15.03], [-3.84, 7.89, 16.93], [-2.01, 9.89, 17.02], [-0.0, 1.98, 7.22], [-5.95, 3.97, 7.22], [0.0, 0.0, 9.08], [-5.95, 5.95, 9.15], [-0.0, 1.98, 11.11], [-5.95, 3.97, 11.11], [-3.97, 11.89, 13.06], [-5.95, 5.94, 13.07], [-0.01, 1.97, 15.02], [-5.95, 3.97, 15.07], [-0.02, 0.0, 17.01], [-5.98, 5.99, 17.01], [-0.0, 5.95, 7.22], [1.98, 3.97, 7.22], [0.0, 3.97, 9.08], [1.98, 5.95, 9.15], [-0.0, 5.95, 11.11], [1.98, 3.97, 11.11], [-0.0, 3.97, 13.05], [1.98, 5.95, 13.07], [-0.0, 5.94, 15.06], [-5.95, 7.93, 15.02], [-0.12, 3.92, 16.9], [2.04, 5.87, 16.98], [-0.0, 9.91, 7.22], [1.98, 7.93, 7.22], [0.0, 7.93, 9.08], [-1.98, 1.98, 9.15], [-3.97, 1.98, 11.11], [1.98, 7.93, 11.11], [0.01, 7.93, 13.06], [-1.99, 1.97, 13.07], [-3.97, 1.99, 15.06], [1.98, 7.92, 15.07], [0.0, 7.94, 16.99], [-1.97, 2.01, 17.03], [3.02, 7.55, 31.15], [-2.26, 5.22, 31.21], [0.41, 6.38, 31.18], [-1.59, 2.4, 31.16], [-0.31, 4.26, 29.79], [-4.51, 6.37, 29.71], [-3.77, 3.53, 29.8], [2.4, 5.23, 29.7], [-1.79, 7.46, 29.81], [0.54, 1.51, 29.7], [0.87, 8.61, 30.08], [-2.9, 10.52, 29.49], [-0.62, 9.37, 28.19], [2.73, 7.7, 28.46], [-1.64, 2.49, 28.12], [0.31, 6.38, 28.12], [-3.61, 8.37, 28.18], [-5.59, 4.45, 28.18], [1.33, 3.44, 27.91], [-2.4, 5.3, 28.11], [-4.5, 6.36, 26.62], [-2.62, 10.38, 26.46], [0.35, 1.23, 26.56], [-1.71, 7.52, 26.5], [2.52, 5.54, 26.56], [-3.77, 3.42, 26.5], [-0.62, 4.41, 26.54], [1.28, 8.42, 26.34], [0.27, 6.24, 25.01], [-1.56, 2.61, 25.01], [-2.63, 5.42, 24.89], [1.34, 3.43, 24.89], [3.32, 7.4, 24.88], [-0.64, 9.38, 24.89], [-5.52, 4.59, 24.76], [-3.7, 8.22, 24.76], [-2.69, 10.39, 23.29], [1.38, 8.32, 23.52], [2.33, 5.56, 23.37], [-3.6, 3.11, 23.1], [0.17, 1.44, 23.31], [-1.53, 7.55, 23.28], [-4.57, 6.41, 23.23], [-0.66, 4.42, 23.1], [1.4, 3.26, 21.64], [-2.9, 5.3, 21.49], [-3.76, 8.23, 21.49], [-5.57, 4.62, 21.6], [-1.47, 2.5, 21.35], [-0.59, 6.31, 21.26], [0.5, 8.68, 21.13], [3.7, 7.87, 21.12], [2.01, 7.92, 18.89], [0.05, 5.85, 18.79], [-1.88, 7.83, 19.1], [-0.0, 2.07, 19.1], [-2.06, 4.02, 19.09], [1.9, 5.93, 20.82], [-1.91, 10.03, 20.77], [-4.03, 5.96, 19.08], [-6.03, 4.01, 18.95], [-3.95, 9.81, 19.01], [-3.96, 2.04, 18.86], [-5.9, 7.84, 19.13]], "largest_force_eV_per_A": 0.037}, "notes_on_the_results": {"warnings": ["The joined cell has rearranged, moving an atom of Pd in Pd₁₃Te₃ by 2.0 Å, and another search could end elsewhere.", "Alone, the slab of Pd₁₃Te₃ has rearranged, moving an atom of Pd by 2.8 Å. Its bare levels are that slab's, and the work is measured against it."]}, "run_times": ["structure search with the learned potential PET-MAD and D3 (124 atoms): 404 s on 16 vCPUs (AMD EPYC).", "r²SCAN+rVV10 relaxation of a slab in our DFT code, 7 runs (60 to 124 atoms): 44 to 338 s each on 16 vCPUs (AMD EPYC, Intel Xeon).", "r²SCAN+rVV10 single point of a slab in our DFT code, 7 runs (60 to 124 atoms): 50 to 461 s each on 16 vCPUs (AMD EPYC, Intel Xeon)."]}